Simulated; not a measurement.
{"material": "amorphous SiO₂/largely crystalline HfO₂ with an oxide layer of 50% Nb and 50% Sn", "family": "dipole layers between amorphous silica and largely crystalline hafnia", "design": {"dopant": "Sn", "codopant": "Nb", "share": 50}, "added_cations_1e14_per_cm2": {"Nb": 3.63, "Sn": 3.63}, "method": "Learned potentials made this structure. NEP89 quenched the two films, and PET-MAD relaxed them, and then, with every mass set to 25 u, melted the middle of the stack at 5000 K, held it at 3200 K for 4.5 ps, cooled it to 1400 K in 9 ps and then to 100 K, and relaxed it. r²SCAN at 500 eV (PAW, Γ point, dipole correction) then relaxed it for up to 12 steps, towards 0.12 eV/Å. Atoms tagged 0 stayed where the potentials put them, and those tagged 2 moved as one body. The undoped stacks' and crystalline oxides' values were calculated beforehand in the DFT code, with the same PAW files. A threshold shift is the vacuum step of a blank, which is the same stack with a layer of HfO₂, less this stack's.", "check_against_measurements": "This method missed its check: for six elements, differences between mean shifts were 0.32 V off, where 0.25 was allowed and predicting no change gives 0.44. That supports a large change's direction, and not its size. The other quantities are unchecked. No measured shift was compared for Nb. No measured shift was compared for Sn.", "limits": "There is no silicon channel, gate metal or fixed charge, and the layer was put at the interface by hand. The potentials have no explicit long-range electrostatics. PET-MAD's energies favour large dipoles more than r²SCAN's do, so it probably exaggerates differences between layers. The slab's free faces can set its gap. The melt's height is fixed by an assumed volume for each oxide, which the added thickness mostly repeats.", "note": "This is one small glass. Its step scatters from glass to glass by 0.6 to 1.2 V, depending on the layer, so only the mean of many is a prediction. A state's shares are as the DFT code divides it among the atoms, and another division would give other shares.", "zero_of_the_shifts": "The blank only adds HfO₂ to HfO₂, which should shift nothing, yet its vacuum step lies 0.26 ± 0.05 V from that of the stack with no layer, for an unknown cause. So the zero of these shifts is unsure by about that much, and those from the blank were mostly more negative than the measured ones. This layer's mean shift is negative from the blank and positive from the stack with no layer, so the calculation doesn't show which way it moves a threshold.", "threshold_shift_of_all_cells_V": {"mean": -0.095, "standard_error": 0.073, "cells": 119, "mean_from_the_stack_with_no_layer": 0.182}, "r2SCAN": {"vacuum_step_hafnia_less_silica_eV": -2.556, "slab_gap_eV": 2.469, "highest_filled_state_shares": {"O": 0.95, "Si": 0.05, "Hf": 0.0, "Sn": 0.0, "Nb": 0.0}, "lowest_empty_state_shares": {"O": 0.37, "Si": 0.0, "Hf": 0.06, "Sn": 0.06, "Nb": 0.5}, "threshold_shift_V": 1.588, "largest_force_left_eV_per_angstrom": 0.114, "dopants": {"Nb": {"effective_coordination_number": 4.25, "oxygen_bond_angstrom": 1.895, "share_of_its_oxygens_on_Si": 0.22, "share_of_its_oxygens_on_Hf": 0.56}, "Sn": {"effective_coordination_number": 4.9, "oxygen_bond_angstrom": 2.034, "share_of_its_oxygens_on_Si": 0.11, "share_of_its_oxygens_on_Hf": 0.68}}, "Si_O_Si_bridges": 45, "oxygens_on_one_Si": 7, "O_O_bonds": 0}, "structure_from_the_learned_potentials": {"cell_angstrom": [10.5, 10.5, 30.0], "elements": "O O O Si O O Si O O Si Si Si O O Si Si O Si O Si O Si Si Si O O Si O Si O O O Si Si O O Si O O Si O O Si O O O O O O O O O O Si O Si Si O O Si O O O O O O O O Si O O O O Hf Hf O O O O O O O O Hf Hf O O Hf O O O Hf O O O O Hf Hf O O O O Hf O Hf O O O Hf O Hf Hf O O O O O Hf Hf Hf O O O Hf Hf O O Hf O Hf O O O Hf O Hf O O O O Hf O Hf O O Sn Sn O O O O Nb Nb O O O O O Nb O O O O O Sn Sn O O Nb O", "tags": "01101111001111000100001000001101110101111011110100001100111001111000101021211221222121121211111111222211122221221211122112212211122222112112221111111111111111111111111111", "positions_angstrom": [[9.99, 1.163, 5.533], [7.627, 3.621, 10.252], [4.651, 3.51, 18.856], [6.334, 0.602, 7.323], [0.038, 8.396, 9.397], [6.683, 5.293, 12.57], [8.006, 4.448, 13.092], [1.864, 1.095, 9.586], [8.33, 4.993, 8.026], [7.31, 4.896, 9.29], [0.304, 1.64, 9.406], [4.826, 8.604, 10.184], [7.654, 1.101, 11.032], [10.409, 2.846, 10.467], [10.016, 8.405, 7.914], [2.273, 7.023, 7.143], [2.165, 5.665, 6.245], [6.723, 6.68, 11.654], [5.89, 4.426, 8.609], [10.462, 2.546, 6.322], [2.137, 4.033, 8.314], [7.879, 7.685, 6.1], [2.769, 4.529, 12.283], [8.198, 4.75, 6.409], [9.816, 9.944, 7.413], [5.176, 10.099, 6.771], [4.969, 8.501, 6.993], [7.59, 0.715, 6.304], [7.051, 2.533, 11.3], [7.33, 6.226, 10.19], [8.616, 7.689, 7.537], [3.66, 3.322, 12.858], [0.072, 4.246, 11.244], [10.115, 9.399, 10.601], [2.608, 6.528, 8.668], [9.898, 0.399, 9.822], [9.007, 10.452, 6.088], [1.223, 4.042, 12.369], [3.115, 4.882, 10.729], [7.292, 10.256, 10.253], [1.015, 9.912, 11.4], [3.49, 7.952, 6.548], [2.076, 6.031, 14.64], [5.836, 9.74, 10.743], [8.434, 9.206, 10.655], [5.437, 2.396, 11.257], [8.546, 9.016, 5.336], [9.307, 4.899, 12.117], [6.987, 0.029, 8.688], [0.841, 7.789, 7.192], [8.214, 6.169, 5.566], [1.482, 3.083, 5.962], [2.402, 4.871, 15.697], [4.319, 1.947, 12.329], [6.249, 7.796, 6.255], [5.566, 3.624, 7.21], [2.129, 5.203, 9.463], [5.231, 7.755, 15.682], [3.227, 0.913, 11.796], [2.477, 4.132, 6.73], [10.492, 2.224, 7.905], [7.603, 2.92, 12.788], [5.281, 7.347, 11.196], [3.334, 9.263, 10.313], [0.484, 6.254, 14.259], [5.664, 2.043, 7.523], [4.088, 3.887, 6.582], [4.992, 8.235, 8.582], [2.356, 0.019, 10.748], [6.736, 4.058, 6.162], [0.636, 5.313, 10.138], [9.41, 3.754, 5.979], [3.515, 0.489, 22.65], [9.075, 4.589, 16.575], [2.102, 5.745, 23.135], [10.092, 5.806, 20.587], [4.83, 9.17, 20.793], [8.723, 2.247, 24.615], [8.725, 9.243, 24.616], [6.929, 7.268, 19.15], [0.987, 0.496, 22.85], [6.238, 3.997, 22.85], [0.665, 9.246, 24.662], [6.187, 9.294, 19.205], [10.019, 0.495, 24.242], [9.042, 2.419, 16.752], [2.305, 9.181, 20.992], [2.103, 9.245, 23.135], [4.822, 2.195, 21.022], [8.724, 5.747, 24.617], [4.782, 5.536, 17.432], [8.841, 4.097, 20.467], [9.635, 9.924, 16.299], [4.441, 8.239, 18.497], [7.645, 5.72, 21.026], [10.06, 9.312, 20.752], [3.556, 7.495, 20.494], [0.618, 5.893, 18.849], [8.766, 7.49, 22.658], [3.473, 9.243, 24.608], [8.767, 0.491, 22.659], [0.664, 2.246, 24.663], [0.985, 9.188, 19.27], [7.6, 0.73, 18.948], [0.186, 8.082, 15.966], [6.239, 0.498, 22.85], [3.513, 3.993, 22.652], [0.985, 3.995, 22.847], [4.766, 7.495, 24.237], [8.724, 7.46, 15.33], [7.355, 9.246, 23.143], [2.101, 2.246, 23.134], [7.548, 9.288, 20.821], [5.912, 2.246, 24.663], [10.093, 2.329, 20.437], [7.254, 9.237, 17.418], [1.588, 8.968, 17.212], [4.766, 0.494, 24.235], [10.019, 3.995, 24.241], [3.498, 4.056, 20.55], [7.18, 3.962, 19.094], [0.988, 7.495, 22.849], [6.24, 7.497, 22.852], [6.11, 2.208, 19.565], [4.766, 3.995, 24.236], [5.913, 5.745, 24.664], [9.933, 7.709, 18.792], [8.986, 0.528, 20.521], [0.023, 6.029, 16.854], [7.353, 2.247, 23.142], [3.471, 2.244, 24.605], [3.473, 5.747, 24.607], [0.666, 5.744, 24.662], [10.018, 7.495, 24.241], [5.066, 0.542, 19.005], [8.739, 7.475, 20.483], [3.515, 7.491, 22.65], [2.296, 2.375, 20.8], [10.136, 0.456, 18.676], [8.764, 3.994, 22.659], [7.354, 5.746, 23.144], [5.913, 9.248, 24.663], [3.684, 0.408, 20.569], [2.009, 7.388, 19.189], [2.246, 4.584, 18.881], [1.063, 2.064, 19.051], [7.057, 7.584, 16.315], [2.472, 5.745, 21.118], [8.486, 4.612, 14.629], [7.742, 7.507, 12.639], [4.055, 10.326, 16.116], [9.615, 7.383, 13.258], [5.142, 1.171, 15.501], [2.92, 5.81, 13.272], [9.786, 4.261, 18.577], [4.58, 2.779, 16.141], [7.617, 2.254, 21.016], [5.034, 1.254, 13.639], [6.041, 5.528, 18.752], [4.85, 5.802, 20.239], [1.889, 2.495, 17.344], [2.318, 7.498, 15.372], [6.9, 0.968, 16.059], [10.468, 8.791, 14.114], [3.301, 3.944, 17.199], [3.586, 8.446, 16.68], [2.198, 0.366, 19.195], [10.21, 7.931, 11.698], [8.584, 0.636, 17.112], [7.483, 5.708, 17.117]]}, "structure_after_r2SCAN": {"cell_angstrom": [10.5, 10.5, 30.0], "elements": "O O O Si O O Si O O Si Si Si O O Si Si O Si O Si O Si Si Si O O Si O Si O O O Si Si O O Si O O Si O O Si O O O O O O O O O O Si O Si Si O O Si O O O O O O O O Si O O O O Hf Hf O O O O O O O O Hf Hf O O Hf O O O Hf O O O O Hf Hf O O O O Hf O Hf O O O Hf O Hf Hf O O O O O Hf Hf Hf O O O Hf Hf O O Hf O Hf O O O Hf O Hf O O O O Hf O Hf O O Sn Sn O O O O Nb Nb O O O O O Nb O O O O O Sn Sn O O Nb O", "tags": "01101111001111000100001000001101110101111011110100001100111001111000101021211221222121121211111111222211122221221211122112212211122222112112221111111111111111111111111111", "positions_angstrom": [[9.99, 1.163, 5.533], [7.609, 3.625, 10.258], [4.117, 3.883, 18.756], [6.334, 0.602, 7.323], [0.007, 8.418, 9.409], [6.538, 5.307, 12.49], [7.874, 4.503, 13.026], [1.814, 1.11, 9.538], [8.33, 4.993, 8.026], [7.31, 4.896, 9.29], [0.265, 1.67, 9.401], [4.76, 8.622, 10.155], [7.535, 1.119, 11.059], [10.373, 2.858, 10.477], [10.016, 8.405, 7.914], [2.273, 7.023, 7.143], [2.165, 5.665, 6.245], [6.561, 6.681, 11.572], [5.89, 4.426, 8.609], [10.462, 2.546, 6.322], [2.137, 4.033, 8.314], [7.879, 7.685, 6.1], [2.618, 4.684, 12.295], [8.198, 4.75, 6.409], [9.816, 9.944, 7.413], [5.176, 10.099, 6.771], [4.969, 8.501, 6.993], [7.59, 0.715, 6.304], [6.966, 2.566, 11.298], [7.258, 6.251, 10.152], [8.616, 7.689, 7.537], [3.558, 3.5, 12.853], [-0.026, 4.284, 11.215], [10.086, 9.452, 10.582], [2.608, 6.528, 8.668], [9.843, 0.44, 9.818], [9.007, 10.452, 6.088], [1.096, 4.14, 12.376], [3.012, 4.964, 10.745], [7.249, 10.268, 10.257], [0.981, 9.956, 11.393], [3.49, 7.952, 6.548], [1.699, 6.226, 14.546], [5.815, 9.698, 10.743], [8.417, 9.263, 10.7], [5.346, 2.505, 11.234], [8.546, 9.016, 5.336], [9.178, 4.907, 12.064], [6.987, 0.029, 8.688], [0.841, 7.789, 7.192], [8.214, 6.169, 5.566], [1.482, 3.083, 5.962], [1.953, 5.021, 15.553], [4.184, 2.12, 12.28], [6.249, 7.796, 6.255], [5.566, 3.624, 7.21], [2.064, 5.218, 9.442], [4.805, 8.072, 15.658], [3.118, 1.061, 11.745], [2.477, 4.132, 6.73], [10.492, 2.224, 7.905], [7.492, 2.958, 12.797], [5.119, 7.324, 11.139], [3.302, 9.344, 10.293], [0.114, 6.379, 14.151], [5.664, 2.043, 7.523], [4.088, 3.887, 6.582], [4.992, 8.235, 8.582], [2.31, 0.081, 10.721], [6.736, 4.058, 6.162], [0.549, 5.32, 10.081], [9.41, 3.754, 5.979], [2.801, 0.829, 22.52], [8.616, 4.803, 16.533], [1.389, 6.086, 23.004], [9.392, 6.122, 20.449], [4.179, 9.525, 20.688], [8.009, 2.587, 24.484], [8.011, 9.583, 24.485], [6.338, 7.592, 19.016], [0.274, 0.836, 22.719], [5.525, 4.338, 22.72], [-0.048, 9.587, 24.531], [5.559, 9.641, 19.09], [9.305, 0.836, 24.112], [8.482, 2.689, 16.729], [1.648, 9.525, 20.869], [1.39, 9.586, 23.005], [4.139, 2.53, 20.876], [8.01, 6.088, 24.487], [4.307, 5.872, 17.348], [8.22, 4.378, 20.397], [9.116, 10.199, 16.238], [3.846, 8.568, 18.414], [6.957, 6.017, 20.881], [9.391, 9.601, 20.622], [2.95, 7.836, 20.38], [0.118, 6.205, 18.834], [8.053, 7.83, 22.527], [2.76, 9.584, 24.478], [8.053, 0.832, 22.528], [-0.049, 2.587, 24.532], [0.372, 9.548, 19.154], [6.955, 1.028, 18.868], [-0.329, 8.356, 15.97], [5.526, 0.838, 22.719], [2.8, 4.333, 22.521], [0.272, 4.336, 22.716], [4.053, 7.836, 24.106], [8.282, 7.681, 15.331], [6.641, 9.587, 23.012], [1.388, 2.587, 23.004], [6.872, 9.601, 20.722], [5.199, 2.586, 24.533], [9.408, 2.58, 20.475], [6.776, 9.52, 17.386], [1.082, 9.286, 17.132], [4.052, 0.835, 24.105], [9.305, 4.336, 24.11], [2.888, 4.414, 20.426], [6.662, 4.229, 18.964], [0.274, 7.835, 22.718], [5.526, 7.838, 22.721], [5.483, 2.515, 19.443], [4.053, 4.336, 24.105], [5.2, 6.086, 24.533], [9.355, 8.014, 18.65], [8.317, 0.824, 20.439], [-0.443, 6.23, 16.855], [6.64, 2.587, 23.011], [2.758, 2.584, 24.475], [2.76, 6.087, 24.476], [-0.047, 6.085, 24.531], [9.305, 7.835, 24.11], [4.415, 0.867, 18.883], [8.106, 7.799, 20.328], [2.802, 7.832, 22.52], [1.588, 2.824, 20.662], [9.49, 0.794, 18.611], [8.05, 4.334, 22.528], [6.64, 6.087, 23.013], [5.199, 9.588, 24.532], [3.021, 0.755, 20.437], [1.413, 7.752, 19.095], [1.806, 5.015, 18.71], [0.317, 2.497, 18.962], [6.616, 7.837, 16.308], [1.748, 6.068, 20.965], [8.242, 4.782, 14.586], [7.52, 7.57, 12.551], [3.502, 10.566, 15.993], [9.357, 7.553, 13.192], [4.625, 1.415, 15.459], [2.653, 6.016, 13.242], [9.484, 4.34, 18.6], [4.054, 3.023, 16.1], [6.914, 2.575, 20.918], [4.829, 1.416, 13.618], [5.496, 5.817, 18.694], [4.223, 6.153, 20.152], [1.295, 2.826, 17.31], [1.858, 7.664, 15.358], [6.336, 1.227, 16.092], [10.093, 8.997, 14.111], [2.759, 4.183, 17.105], [3.086, 8.7, 16.566], [1.492, 0.775, 19.141], [10.162, 7.977, 11.711], [8.045, 0.89, 17.059], [7.03, 5.948, 17.085]]}, "run_times": ["melt and quench of 2 cells with the learned potential PET-MAD, 64 runs (170 atoms): 2,131 to 8,545 s each on 4 vCPUs (AMD EPYC, Intel Xeon).", "r²SCAN relaxation, 128 runs (170 atoms): 104 to 881 s each on 16 vCPUs (AMD EPYC, Intel Xeon).", "HSE06 single point, 3 runs (170 atoms): 659 to 1,040 s each on 16 vCPUs (AMD EPYC, Intel Xeon)."]}